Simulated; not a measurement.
{"formula": "CsCeAgSe3", "space_group": "P2_1/m", "property": "band gap", "method": {"name": "HSE06, without phonons or spin–orbit coupling, but for the values that name the coupling", "program": "dft", "known_error": "In our three tests on gaps that end in an empty f level, HSE06 without spin–orbit coupling lay 0 to 1.1 eV above the measured optical gap."}, "notes": ["HSE06's band edges were sought on its k-mesh, at points where the ground state's bands lie at or near their edges, and where its own levels pointed to a narrower gap. So a place that symmetry doesn't fix is usually taken from those bands, and is only rough.", "The change that spin–orbit coupling makes to the gap is from HSE06 made self-consistent with it.", "Coordinates of k are in the reciprocal axes of the conventional cell.", "The remaining notes are on the crystal's structure and ground state.", "r²SCAN leaves the 4f electron of trivalent Ce at the Fermi level, which can make an insulator a metal. A partly filled 4f shell has several states in r²SCAN, and a calculation can end in one that is up to 0.1 eV per atom above the lowest."], "caution": "The crystal's structure or ground state is in some doubt; see the notes after the results.", "values": {"band_gap_eV": 1.15, "gap_type": "indirect", "valence_top_at": "Γ", "conduction_bottom_at": "near k = (0.44, 0.46, −0.44)", "least_direct_gap_eV": 1.23, "least_direct_gap_at": "Γ", "band_gap_with_spin_orbit_eV": 1.03, "conduction_bottom_with_spin_orbit_at": "near k = (0.33, 0.5, 0.33)", "least_direct_gap_with_spin_orbit_eV": 1.09}, "structure": {"cell": {"a": 9.27, "b": 4.3, "c": 10.144, "beta": 110.37}, "sites": [["Cs", "2e", 0.2257, 0.25, 0.2625], ["Ag", "2e", 0.0775, 0.25, 0.5967], ["Ce", "2e", 0.6866, 0.25, 0.1552], ["Se", "2e", 0.1199, 0.25, 0.8692], ["Se", "2e", 0.5273, 0.25, 0.8543], ["Se", "2e", 0.7688, 0.25, 0.447]], "relaxed_in": "r²SCAN+rVV10", "starting_structure": "a calculated one from the Alexandria database"}, "ground_state": {"method": "r²SCAN+rVV10", "program": "dft", "energy_above_hull_meV_per_atom": 37, "band_gap_eV": 0.42, "magnetic_order": "none"}, "notes_on_the_results": {"notes": ["The remaining notes are on the crystal's structure and ground state.", "The crystal lies 37 meV per atom above another structure of this formula, one built by analogy with a form of CsAgUSe₃, in space group Cmcm.", "Its Ce comes out tetravalent, with no moment, which is doubtful in a compound without N, O, F or Cl: in our tests Ce was trivalent in all 30 such compounds that had a gap and a measured structure, though most of their formulas ask for that. So the real crystal, if it exists, may have moments on Ce, and then a narrower gap or none, whatever the method's usual error."]}, "run_times": {"this_property": ["HSE06 single point with band energies (12 atoms, 48 k-points, bands at 8 k-points): 3.5 min on 32 vCPUs (Intel Xeon).", "HSE06 single point with band energies (12 atoms, 12 k-points, bands at 10 k-points): 3.9 min on 16 vCPUs (Intel Xeon).", "r²SCAN+SOC single point with band energies (12 atoms, 36 k-points, with a search for the band edges over many further k-points): 33 s on 16 vCPUs (Intel Xeon).", "HSE06+SOC single point with band energies (12 atoms, 12 k-points, bands at 2 k-points): 8.0 min on 32 vCPUs (Intel Xeon).", "r²SCAN single point, 2 runs (12 atoms): 16 s (24 k-points) and 61 s (120 k-points) on 4 vCPUs (Intel Xeon).", "r²SCAN single point with band energies, 2 runs (12 atoms, 60 k-points): 19 s (bands at 119 k-points) and 31 s (bands at 60 k-points) on 16 vCPUs (Intel Xeon).", "Together these used 7.6 vCPU-hours."]}}